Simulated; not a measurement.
{"series": "Ions by the loss of Br from CBr2Iₙ, in the gas", "what_changes": "the number of I ligands, n", "about": "These values are gathered from the members' own records, and the series may have further members that aren't given here. A pair of members is compared in the methods that have both. The methods disagree on it if two put it in opposite orders, each by more than any stated margin, and it's otherwise too close to tell if one is within that margin. Signs are counted likewise. A percentage is null where the mean size is within the margin. Agreement between methods doesn't show that they're right.", "quantities": [{"quantity": "the threshold at 0 K of dissociative attachment, with the electron on what is lost, in eV", "methods_and_checks": ["A threshold is the least energy that an electron has to bring for the parts at rest, with no barrier or resonance calculated, and a negative one means that the step gives out energy. Single points in PySCF, in a triple-zeta basis with diffuse functions (quadruple zeta for CCSD(T)), on ωB97X-D3(BJ) structures, with a shared spin–orbit shift and, unless the value is vertical, zero-point energy. A member may never have been made. Each ion has the lowest form that any start reached. Other isomers weren't searched for, and may lie lower. Thresholds of attachment aren't checked against measurements."], "members": [{"member": "e⁻ + CBr2 → CBr + Br⁻", "ωB97M-V": -0.6, "PBE0-D3(BJ)": -0.51, "r²SCAN-D4": -0.55, "B2GP-PLYP-D3(BJ)": -0.61, "CCSD(T)": -0.62}, {"member": "e⁻ + CBr2I → CBrI + Br⁻", "ωB97M-V": -0.87, "PBE0-D3(BJ)": -0.66, "r²SCAN-D4": -0.8, "B2GP-PLYP-D3(BJ)": -0.78, "CCSD(T)": -0.96}, {"member": "e⁻ + CBr2I2 → CBrI2 + Br⁻", "ωB97M-V": -1.06, "PBE0-D3(BJ)": -1.15, "r²SCAN-D4": -1.3, "B2GP-PLYP-D3(BJ)": -1.02, "CCSD(T)": -1.08}], "agreement": {"margin": 0.05, "all methods": {"on_each_member's_sign": {"agree": 3, "disagree": 0}, "on_each_pair's_order": {"agree": 3, "disagree": 0}}, "PBE0-D3(BJ) against ωB97M-V": {"on_each_member's_sign": {"agree": 3, "disagree": 0}, "on_each_pair's_order": {"agree": 3, "disagree": 0}, "mean_difference": 0.07, "mean_absolute_difference_as_percent_of_the_mean_size": 15.4, "mean_absolute_difference_in_changes_between_members_as_percent_of_their_mean_size": 65.2}, "r²SCAN-D4 against ωB97M-V": {"on_each_member's_sign": {"agree": 3, "disagree": 0}, "on_each_pair's_order": {"agree": 3, "disagree": 0}, "mean_difference": -0.04, "mean_absolute_difference_as_percent_of_the_mean_size": 14.2, "mean_absolute_difference_in_changes_between_members_as_percent_of_their_mean_size": 67.4}, "B2GP-PLYP-D3(BJ) against ωB97M-V": {"on_each_member's_sign": {"agree": 3, "disagree": 0}, "on_each_pair's_order": {"agree": 3, "disagree": 0}, "mean_difference": 0.04, "mean_absolute_difference_as_percent_of_the_mean_size": 5.5, "mean_absolute_difference_in_changes_between_members_as_percent_of_their_mean_size": 21.7}, "CCSD(T) against ωB97M-V": {"on_each_member's_sign": {"agree": 3, "disagree": 0}, "on_each_pair's_order": {"agree": 3, "disagree": 0}, "mean_difference": -0.0433, "mean_absolute_difference_as_percent_of_the_mean_size": 5.1, "mean_absolute_difference_in_changes_between_members_as_percent_of_their_mean_size": 15.2}}}, {"quantity": "the threshold at 0 K of dissociative ionisation, in eV", "methods_and_checks": ["A threshold is the least energy that an electron has to bring for the parts at rest, with no barrier or resonance calculated, and a negative one means that the step gives out energy. Single points in PySCF, in a triple-zeta basis with diffuse functions (quadruple zeta for CCSD(T)), on ωB97X-D3(BJ) structures, with a shared spin–orbit shift and, unless the value is vertical, zero-point energy. A member may never have been made. Each ion has the lowest form that any start reached. Other isomers weren't searched for, and may lie lower. The check that follows covers only the members that are marked as within it. On 16 measured thresholds of dissociative ionisation (of halomethanes, three hydrides and three carbonyls), ωB97M-V is off by a mean of 0.25 eV (2.1%), which passes the limit of 3% that was set beforehand, as do its trends."], "members": [{"member": "e⁻ + CBr2 → CBr⁺ + Br + 2 e⁻", "note": "It's within the check.", "ωB97M-V": 11.32, "PBE0-D3(BJ)": 11.67, "r²SCAN-D4": 11.71, "B2GP-PLYP-D3(BJ)": 11.34, "CCSD(T)": 11.27}, {"member": "e⁻ + CBr2I → CBrI⁺ + Br + 2 e⁻", "ωB97M-V": 10.82, "PBE0-D3(BJ)": 10.89, "r²SCAN-D4": 10.78, "B2GP-PLYP-D3(BJ)": 10.75, "CCSD(T)": 10.77}, {"member": "e⁻ + CBr2I2 → CBrI2⁺ + Br + 2 e⁻", "note": "It's within the check.", "ωB97M-V": 9.77, "PBE0-D3(BJ)": 9.7, "r²SCAN-D4": 9.56, "B2GP-PLYP-D3(BJ)": 9.68, "CCSD(T)": 9.75}], "agreement": {"margin": 0.05, "all methods": {"on_each_member's_sign": {"agree": 3, "disagree": 0}, "on_each_pair's_order": {"agree": 3, "disagree": 0}}, "PBE0-D3(BJ) against ωB97M-V": {"on_each_member's_sign": {"agree": 3, "disagree": 0}, "on_each_pair's_order": {"agree": 3, "disagree": 0}, "mean_difference": 0.117, "mean_absolute_difference_as_percent_of_the_mean_size": 1.5, "mean_absolute_difference_in_changes_between_members_as_percent_of_their_mean_size": 27.1}, "r²SCAN-D4 against ωB97M-V": {"on_each_member's_sign": {"agree": 3, "disagree": 0}, "on_each_pair's_order": {"agree": 3, "disagree": 0}, "mean_difference": 0.0467, "mean_absolute_difference_as_percent_of_the_mean_size": 2.0, "mean_absolute_difference_in_changes_between_members_as_percent_of_their_mean_size": 38.7}, "B2GP-PLYP-D3(BJ) against ωB97M-V": {"on_each_member's_sign": {"agree": 3, "disagree": 0}, "on_each_pair's_order": {"agree": 3, "disagree": 0}, "mean_difference": -0.0467, "mean_absolute_difference_as_percent_of_the_mean_size": 0.6, "mean_absolute_difference_in_changes_between_members_as_percent_of_their_mean_size": 7.1}, "CCSD(T) against ωB97M-V": {"on_each_member's_sign": {"agree": 3, "disagree": 0}, "on_each_pair's_order": {"agree": 3, "disagree": 0}, "mean_difference": -0.04, "mean_absolute_difference_as_percent_of_the_mean_size": 0.4, "mean_absolute_difference_in_changes_between_members_as_percent_of_their_mean_size": 1.9}}}, {"quantity": "the threshold at 0 K of dissociative attachment, with the electron on what remains, in eV", "methods_and_checks": ["A threshold is the least energy that an electron has to bring for the parts at rest, with no barrier or resonance calculated, and a negative one means that the step gives out energy. Single points in PySCF, in a triple-zeta basis with diffuse functions (quadruple zeta for CCSD(T)), on ωB97X-D3(BJ) structures, with a shared spin–orbit shift and, unless the value is vertical, zero-point energy. A member may never have been made. Each ion has the lowest form that any start reached. Other isomers weren't searched for, and may lie lower. Thresholds of attachment aren't checked against measurements."], "members": [{"member": "e⁻ + CBr2 → CBr⁻ + Br", "ωB97M-V": 1.18, "PBE0-D3(BJ)": 1.2, "r²SCAN-D4": 1.15, "B2GP-PLYP-D3(BJ)": 1.16, "CCSD(T)": 1.19}, {"member": "e⁻ + CBr2I → CBrI⁻ + Br", "ωB97M-V": 0.29, "PBE0-D3(BJ)": 0.42, "r²SCAN-D4": 0.29, "B2GP-PLYP-D3(BJ)": 0.35, "CCSD(T)": 0.23}, {"member": "e⁻ + CBr2I2 → CBrI2⁻ + Br", "ωB97M-V": -0.18, "PBE0-D3(BJ)": -0.16, "r²SCAN-D4": -0.35, "B2GP-PLYP-D3(BJ)": -0.12, "CCSD(T)": -0.26}], "agreement": {"margin": 0.05, "all methods": {"on_each_member's_sign": {"agree": 3, "disagree": 0}, "on_each_pair's_order": {"agree": 3, "disagree": 0}}, "PBE0-D3(BJ) against ωB97M-V": {"on_each_member's_sign": {"agree": 3, "disagree": 0}, "on_each_pair's_order": {"agree": 3, "disagree": 0}, "mean_difference": 0.0567, "mean_absolute_difference_as_percent_of_the_mean_size": 10.3, "mean_absolute_difference_in_changes_between_members_as_percent_of_their_mean_size": 8.1}, "r²SCAN-D4 against ωB97M-V": {"on_each_member's_sign": {"agree": 3, "disagree": 0}, "on_each_pair's_order": {"agree": 3, "disagree": 0}, "mean_difference": -0.0667, "mean_absolute_difference_as_percent_of_the_mean_size": 12.1, "mean_absolute_difference_in_changes_between_members_as_percent_of_their_mean_size": 12.5}, "B2GP-PLYP-D3(BJ) against ωB97M-V": {"on_each_member's_sign": {"agree": 3, "disagree": 0}, "on_each_pair's_order": {"agree": 3, "disagree": 0}, "mean_difference": 0.0333, "mean_absolute_difference_as_percent_of_the_mean_size": 8.5, "mean_absolute_difference_in_changes_between_members_as_percent_of_their_mean_size": 5.9}, "CCSD(T) against ωB97M-V": {"on_each_member's_sign": {"agree": 3, "disagree": 0}, "on_each_pair's_order": {"agree": 3, "disagree": 0}, "mean_difference": -0.0433, "mean_absolute_difference_as_percent_of_the_mean_size": 9.1, "mean_absolute_difference_in_changes_between_members_as_percent_of_their_mean_size": 6.6}}}]}